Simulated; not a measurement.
{"formula": "MgIrTaO6", "space_group": "P4_2nm", "property": "altermagnetism and spin splitting", "method": {"name": "r²SCAN", "program": "dft", "known_error": "Its classing of a given order agreed with a second analysis for all 137 antiferromagnets in our tests, so it is as sure as the calculated order and structure."}, "notes": ["The values leave out spin–orbit coupling.", "The remaining notes are on the crystal's structure and ground state.", "The magnetic orders were compared without spin–orbit coupling, which is strong on Ir, and can change which is lowest.", "r²SCAN can choose the wrong magnetic order, or give one to a crystal that really has none."], "caution": "The crystal's structure or ground state is in some doubt; see the notes after the results.", "structure": {"cell": {"a": 4.644, "c": 9.248}, "sites": [["Mg", "2a", 0, 0, 0], ["Ir", "2a", 0, 0, 0.3314], ["Ta", "2a", 0, 0, 0.6642], ["O", "4c", 0.1906, 0.1906, 0.499], ["O", "4c", 0.1993, 0.1993, 0.1725], ["O", "4c", 0.2078, 0.2078, 0.8239]], "relaxed_in": "r²SCAN", "starting_structure": "a calculated one from the Alexandria database"}, "values": {"is_altermagnet": false, "largest_spin_moment_within_a_sphere_μB": 0.76, "best_other_order_less_best_altermagnet_meV_per_magnetic_atom": -33}, "ground_state": {"method": "r²SCAN", "program": "dft", "energy_above_hull_meV_per_atom": 75, "magnetic_order": "antiferromagnetic"}, "notes_on_the_results": {"notes": ["In the calculated order, spins are opposed in all of the Ir–Ir pairs at 4.64 Å and in half at 5.67 Å. The real crystal's pattern can be another.", "It isn't an altermagnet, since a translation takes one spin's atoms to the other's, which makes the two spins' bands the same at every k-point. Of the orders that were searched, the best altermagnet lies 33 meV per Ir higher. That compares the best order of each sort on the structure and k-points of the search's rougher runs, and so leaves out what each gains by relaxing.", "The remaining notes are on the crystal's structure and ground state.", "The ground state's band edges weren't searched for again with spin–orbit coupling, so its gap with that may be too wide.", "Without a U, the gap in r²SCAN of a compound with moments on an open d shell can be several times too narrow.", "By the formula's charges, its Ir has four 5d electrons, and in an octahedron spin–orbit coupling usually leaves such an ion with no moment (J = 0). So the real crystal may well have no moments on Ir, and no order of them. In our tests K₂OsBr₆ and Ba₂YIrO₆ kept their moments even with the coupling, though both are really non-magnetic (Warzanowski et al., doi:10.1103/PhysRevB.108.125120, 2023; and Hammerath et al., arXiv:1707.06027, 2017)."]}}